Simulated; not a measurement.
{"formula": "CsLiSO3·2H2O", "space_group": "Cm", "property": "effective masses", "method": {"name": "r²SCAN without spin–orbit coupling or phonons, as the bare bands' conductivity masses, averaged over each edge's carriers at 300 K", "program": "The DFT code and BoltzTraP2 26.3.1", "known_error": "We have no test on bands as narrow as its holes', whose masses depend strongly on the functional, and whose real carriers often hop as small polarons, while in our tests the electrons' masses of 12 semiconductors were 8% off HSE06's."}, "notes": ["A carrier's mass is the harmonic mean over directions.", "The distance to the next band is the least at one k-point, among the states within 0.1 eV of the edge.", "Coordinates of k are in the reciprocal axes of the conventional cell.", "The remaining notes are on the crystal's structure and ground state.", "The gap in r²SCAN is typically 20 to 30% too narrow, by our tests."], "caution": "Some of these results are doubtful; see the notes after them.", "structure": {"cell": {"a": 11.914, "b": 5.655, "c": 4.766, "beta": 108.67}, "sites": [["Cs", "2a", 0, 0, 0], ["Li", "2a", 0.3216, 0, 0.3788], ["H", "2a", 0.5413, 0, 0.4515], ["H", "2a", 0.5417, 0, 0.7859], ["H", "4b", 0.2363, 0.1347, 0.7816], ["S", "2a", 0.7405, 0, 0.2804], ["O", "2a", 0.2247, 0, 0.6454], ["O", "2a", 0.4903, 0, 0.5781], ["O", "2a", 0.6044, 0, 0.1691], ["O", "4b", 0.2763, 0.2841, 0.1341]], "relaxed_in": "r²SCAN", "starting_structure": "a measured one from the Crystallography Open Database"}, "values": {"electron_mass_mₑ": 1.2, "electron_masses_by_direction_mₑ": {"at 3° from c": 0.59, "along b": 1.6, "at 3° from the normal to the bc plane": 5.2}, "electron_density_of_states_mass_mₑ": 2.2, "effective_density_of_conduction_states_at_300_K_per_cm3": 8.3e+19, "conduction_bottom_at": "near k = (0.37, 0, 0)", "distance_to_the_next_conduction_band_eV": 0.69, "hole_mass_mₑ": 4.9, "hole_masses_by_direction_mₑ": {"at 2° from c": 1.8, "at 2° from the normal to the bc plane": 26, "along b": 44}, "hole_density_of_states_mass_mₑ": 7.1, "effective_density_of_valence_states_at_300_K_per_cm3": 4.8e+20, "valence_top_at": "zone-boundary point k = (1, 0, −0.5)", "distance_to_the_next_valence_band_eV": 0.87}, "ground_state": {"method": "r²SCAN", "program": "dft", "energy_above_hull_meV_per_atom": 45, "magnetic_order": "none"}, "notes_on_the_results": {"notes": ["HSE06 puts the conduction bottom at Γ, so the electrons' masses may differ from these."]}, "run_times": {"this_property": ["r²SCAN single point with band energies, 5 runs (12 atoms, 60 k-points): from 7 s (bands at 246 k-points) to 16 s (bands at 320 k-points) on 16 vCPUs (AMD EPYC), summing to 60 s.", "r²SCAN single point with band energies (12 atoms, 60 k-points, bands at 1 k-point): 8 s on 4 vCPUs (AMD EPYC).", "BoltzTraP2, band interpolation and Boltzmann transport (12 atoms, 2 bands, 607 irreducible k-points): 6 s on 4 vCPUs (AMD EPYC).", "Together these used 17 vCPU-minutes."]}}